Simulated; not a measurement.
{"material": "amorphous SiO₂/largely crystalline HfO₂ with an oxide layer of 75% Tl and 25% Sc", "family": "dipole layers between amorphous silica and largely crystalline hafnia", "design": {"dopant": "Sc", "codopant": "Tl", "share": 75}, "added_cations_1e14_per_cm2": {"Sc": 1.81, "Tl": 5.44}, "method": "Learned potentials made this structure. NEP89 quenched the two films, and PET-MAD relaxed them, and then, with every mass set to 25 u, melted the middle of the stack at 5000 K, held it at 3200 K for 4.5 ps, cooled it to 1400 K in 9 ps and then to 100 K, and relaxed it. r²SCAN at 500 eV (PAW, Γ point, dipole correction) then relaxed it for up to 12 steps, towards 0.12 eV/Å. Atoms tagged 0 stayed where the potentials put them, and those tagged 2 moved as one body. The undoped stacks' and crystalline oxides' values were calculated beforehand in the DFT code, with the same PAW files. A threshold shift is the vacuum step of a blank, which is the same stack with a layer of HfO₂, less this stack's.", "check_against_measurements": "This method missed its check: for six elements, differences between mean shifts were 0.32 V off, where 0.25 was allowed and predicting no change gives 0.44. That supports a large change's direction, and not its size. The other quantities are unchecked. Measured with Sc alone, in other stacks: −0.05 V for a whole film of its oxide, with fixed charge taken out (Adachi et al., ECS Transactions 11(4), 157, 2007). No measured shift was compared for Tl.", "limits": "There is no silicon channel, gate metal or fixed charge, and the layer was put at the interface by hand. The potentials have no explicit long-range electrostatics. PET-MAD's energies favour large dipoles more than r²SCAN's do, so it probably exaggerates differences between layers. The slab's free faces can set its gap. The melt's height is fixed by an assumed volume for each oxide, which the added thickness mostly repeats.", "note": "This is one small glass. Its step scatters from glass to glass by 0.6 to 1.2 V, depending on the layer, so only the mean of many is a prediction. A state's shares are as the DFT code divides it among the atoms, and another division would give other shares.", "zero_of_the_shifts": "The blank only adds HfO₂ to HfO₂, which should shift nothing, yet its vacuum step lies 0.26 ± 0.05 V from that of the stack with no layer, for an unknown cause. So the zero of these shifts is unsure by about that much, and those from the blank were mostly more negative than the measured ones.", "threshold_shift_of_all_cells_V": {"mean": -1.043, "standard_error": 0.072, "cells": 125, "mean_from_the_stack_with_no_layer": -0.776}, "r2SCAN": {"vacuum_step_hafnia_less_silica_eV": -0.307, "slab_gap_eV": 3.273, "highest_filled_state_shares": {"O": 0.59, "Si": 0.01, "Hf": 0.02, "Tl": 0.38, "Sc": 0.01}, "lowest_empty_state_shares": {"O": 0.3, "Si": 0.0, "Hf": 0.05, "Tl": 0.59, "Sc": 0.06}, "threshold_shift_V": -1.547, "largest_force_left_eV_per_angstrom": 0.084, "dopants": {"Sc": {"effective_coordination_number": 3.98, "oxygen_bond_angstrom": 1.978, "share_of_its_oxygens_on_Si": 0.43, "share_of_its_oxygens_on_Hf": 0.43}, "Tl": {"effective_coordination_number": 3.29, "oxygen_bond_angstrom": 2.591, "share_of_its_oxygens_on_Si": 0.28, "share_of_its_oxygens_on_Hf": 0.78}}, "Si_O_Si_bridges": 45, "oxygens_on_one_Si": 6, "O_O_bonds": 0}, "structure_from_the_learned_potentials": {"cell_angstrom": [10.5, 10.5, 29.0], "elements": "O O O O O O O O O O Si O O Si O Si O Si Si Si O O Si O Si Si O O O O O O O O O Si Si Si Si O O O O Si Si Si Si O O O O O O Si O Si Si Si O Si Si O O O Si O O O O O O O Hf O O Hf O O O Hf Hf O Hf O Hf Hf Hf Hf O Hf O O Hf O O O Hf Hf Hf O O O O O O O O O O O O Hf Hf O Hf Hf O O O Hf O O Hf O O O O O Hf O O O O O O Hf O O Hf O O O O Hf Tl O O Sc O Tl Tl Tl O Tl Tl O O Sc", "tags": "00000010100110011001011100111000000101111111001101010010101110101011111111121122221111221121212211222221111222121122121111112121212212212211222211111111111111", "positions_angstrom": [[5.554, 1.892, 6.218], [6.562, 4.452, 5.71], [10.26, 9.547, 7.655], [0.335, 1.472, 8.774], [4.855, 10.169, 7.582], [3.696, 0.195, 5.242], [8.567, 2.313, 11.92], [0.95, 10.071, 5.328], [1.878, 9.134, 12.517], [6.982, 8.707, 7.683], [5.445, 3.518, 6.512], [3.615, 8.002, 13.897], [5.862, 9.639, 12.545], [2.313, 3.588, 6.146], [0.058, 5.784, 7.921], [3.508, 7.205, 9.592], [2.301, 6.327, 12.374], [0.138, 5.9, 6.306], [1.889, 1.726, 8.378], [3.388, 7.412, 15.46], [4.656, 7.613, 8.487], [1.984, 7.358, 8.98], [2.893, 7.859, 12.461], [7.686, 3.63, 9.839], [2.177, 0.62, 5.702], [10.296, 10.442, 8.984], [6.719, 4.36, 12.196], [0.609, 2.082, 11.319], [6.014, 2.011, 11.374], [8.821, 9.131, 5.624], [3.919, 3.954, 6.054], [5.776, 3.847, 8.102], [0.394, 7.495, 5.956], [2.238, 0.575, 7.31], [6.264, 9.827, 5.442], [6.342, 8.67, 11.39], [7.304, 8.705, 6.07], [2.242, 2.167, 11.296], [0.61, 6.489, 9.234], [10.214, 8.001, 12.149], [9.083, 0.504, 9.998], [6.365, 5.798, 9.976], [3.636, 8.07, 11.0], [2.348, 5.229, 11.154], [7.601, 5.665, 6.152], [6.919, 4.729, 8.906], [9.68, 1.296, 11.344], [6.056, 7.146, 12.041], [7.612, 5.646, 7.774], [3.546, 5.658, 10.119], [9.173, 5.46, 5.705], [10.054, 0.083, 12.402], [2.057, 3.175, 7.693], [10.387, 9.056, 6.112], [0.697, 9.676, 10.171], [5.102, 0.3, 6.098], [6.855, 5.827, 11.52], [5.566, 8.991, 8.448], [0.936, 5.368, 10.361], [0.479, 9.392, 11.784], [7.224, 3.027, 11.308], [7.103, 7.134, 5.615], [3.657, 5.834, 15.395], [1.957, 2.213, 5.279], [9.09, 7.489, 11.123], [1.336, 4.87, 5.796], [5.774, 9.313, 10.002], [8.455, 6.11, 11.648], [2.572, 3.737, 11.666], [9.818, 7.351, 9.695], [2.716, 1.766, 9.769], [7.933, 8.601, 11.063], [4.759, 3.014, 18.376], [3.012, 1.692, 18.129], [8.421, 6.994, 20.086], [1.371, 7.241, 22.226], [6.689, 6.832, 18.086], [8.468, 4.498, 19.811], [8.371, 5.875, 23.702], [10.121, 4.576, 23.331], [4.873, 1.992, 22.229], [4.873, 5.872, 23.698], [10.163, 5.613, 19.608], [8.296, 1.718, 19.871], [1.389, 2.997, 18.604], [8.376, 8.23, 18.5], [6.619, 9.824, 23.328], [6.624, 4.579, 23.329], [10.293, 1.663, 18.106], [6.562, 0.314, 19.559], [6.62, 8.352, 21.936], [1.33, 7.008, 20.009], [1.37, 1.99, 22.23], [8.367, 9.691, 19.897], [1.37, 8.681, 23.751], [8.369, 0.622, 23.706], [3.125, 0.302, 19.615], [10.123, 0.273, 19.588], [10.119, 9.826, 23.329], [3.122, 3.101, 21.945], [10.121, 3.102, 21.943], [8.368, 8.681, 23.748], [4.874, 3.432, 23.755], [10.045, 9.407, 17.957], [1.35, 9.68, 19.754], [4.924, 6.97, 20.062], [6.676, 3.964, 18.183], [4.868, 0.622, 23.701], [10.121, 8.351, 21.939], [3.121, 8.353, 21.939], [2.993, 4.194, 18.1], [8.37, 7.24, 22.224], [4.889, 8.203, 18.342], [4.875, 9.673, 19.814], [4.87, 7.24, 22.224], [3.122, 4.576, 23.331], [1.364, 1.693, 20.145], [1.372, 5.871, 23.699], [4.647, 8.155, 16.228], [6.644, 5.5, 19.616], [10.103, 6.916, 17.998], [4.901, 3.268, 16.295], [1.437, 8.213, 18.258], [3.151, 6.962, 18.216], [8.372, 3.433, 23.756], [6.698, 9.336, 18.033], [10.118, 5.823, 21.743], [8.254, 2.456, 16.345], [8.371, 1.989, 22.231], [4.846, 1.719, 20.083], [1.37, 3.43, 23.758], [3.113, 0.574, 21.744], [4.846, 4.467, 19.832], [3.121, 5.825, 21.745], [10.117, 0.574, 21.746], [3.126, 5.6, 19.654], [4.87, 8.68, 23.752], [6.618, 0.574, 21.745], [8.545, 3.033, 18.285], [6.097, 1.397, 17.889], [1.368, 0.621, 23.703], [6.623, 5.824, 21.741], [6.624, 3.103, 21.942], [3.119, 9.827, 23.329], [6.661, 9.12, 14.867], [10.258, 4.189, 18.0], [3.074, 1.3, 12.346], [5.011, 0.936, 12.639], [1.904, 7.85, 16.07], [6.12, 5.51, 15.637], [3.072, 0.153, 15.704], [0.064, 6.055, 15.631], [5.569, 0.913, 14.562], [2.736, 3.752, 15.362], [9.972, 0.844, 15.686], [1.353, 4.45, 20.009], [3.13, 9.466, 18.026], [6.348, 1.992, 15.993]]}, "structure_after_r2SCAN": {"cell_angstrom": [10.5, 10.5, 29.0], "elements": "O O O O O O O O O O Si O O Si O Si O Si Si Si O O Si O Si Si O O O O O O O O O Si Si Si Si O O O O Si Si Si Si O O O O O O Si O Si Si Si O Si Si O O O Si O O O O O O O Hf O O Hf O O O Hf Hf O Hf O Hf Hf Hf Hf O Hf O O Hf O O O Hf Hf Hf O O O O O O O O O O O O Hf Hf O Hf Hf O O O Hf O O Hf O O O O O Hf O O O O O O Hf O O Hf O O O O Hf Tl O O Sc O Tl Tl Tl O Tl Tl O O Sc", "tags": "00000010100110011001011100111000000101111111001101010010101110101011111111121122221111221121212211222221111222121122121111112121212212212211222211111111111111", "positions_angstrom": [[5.554, 1.892, 6.218], [6.562, 4.452, 5.71], [10.26, 9.547, 7.655], [0.335, 1.472, 8.774], [4.855, 10.169, 7.582], [3.696, 0.195, 5.242], [8.547, 2.318, 11.905], [0.95, 10.071, 5.328], [1.852, 9.162, 12.508], [6.982, 8.707, 7.683], [5.445, 3.518, 6.512], [3.84, 8.249, 13.674], [5.97, 9.734, 12.512], [2.313, 3.588, 6.146], [0.058, 5.784, 7.921], [3.471, 7.24, 9.539], [2.411, 6.398, 12.386], [0.138, 5.9, 6.306], [1.889, 1.726, 8.378], [3.733, 7.856, 15.291], [4.656, 7.613, 8.487], [1.963, 7.386, 8.893], [2.945, 7.964, 12.386], [7.744, 3.665, 9.815], [2.177, 0.62, 5.702], [10.296, 10.442, 8.984], [6.722, 4.376, 12.17], [0.602, 2.086, 11.333], [6.004, 2.066, 11.215], [8.821, 9.131, 5.624], [3.919, 3.954, 6.054], [5.776, 3.847, 8.102], [0.394, 7.495, 5.956], [2.238, 0.575, 7.31], [6.264, 9.827, 5.442], [6.381, 8.714, 11.378], [7.304, 8.705, 6.07], [2.237, 2.205, 11.296], [0.599, 6.533, 9.214], [10.22, 7.987, 12.109], [9.078, 0.515, 9.979], [6.326, 5.783, 9.961], [3.582, 8.165, 10.89], [2.354, 5.297, 11.161], [7.601, 5.665, 6.152], [6.919, 4.729, 8.906], [9.668, 1.302, 11.332], [6.054, 7.188, 11.992], [7.612, 5.646, 7.774], [3.517, 5.705, 10.086], [9.173, 5.46, 5.705], [10.016, 0.077, 12.38], [2.057, 3.175, 7.693], [10.387, 9.056, 6.112], [0.692, 9.678, 10.162], [5.102, 0.3, 6.098], [6.837, 5.85, 11.497], [5.566, 8.991, 8.448], [0.925, 5.483, 10.405], [0.458, 9.399, 11.772], [7.232, 3.056, 11.264], [7.103, 7.134, 5.615], [4.1, 6.297, 15.349], [1.957, 2.213, 5.279], [9.089, 7.498, 11.082], [1.336, 4.87, 5.796], [5.79, 9.335, 9.99], [8.441, 6.121, 11.586], [2.539, 3.789, 11.633], [9.796, 7.391, 9.641], [2.703, 1.781, 9.772], [7.96, 8.631, 11.035], [5.105, 3.562, 18.054], [3.345, 2.233, 17.797], [8.751, 7.543, 19.762], [1.708, 7.801, 21.901], [7.03, 7.398, 17.761], [8.795, 5.039, 19.476], [8.707, 6.436, 23.376], [10.458, 5.136, 23.005], [5.21, 2.552, 21.904], [5.21, 6.433, 23.373], [10.486, 6.158, 19.287], [8.629, 2.276, 19.547], [1.715, 3.551, 18.281], [8.717, 8.794, 18.188], [6.956, 10.385, 23.003], [6.96, 5.14, 23.004], [10.616, 2.219, 17.784], [6.908, 0.871, 19.253], [6.956, 8.912, 21.611], [1.662, 7.553, 19.692], [1.707, 2.55, 21.905], [8.714, 10.243, 19.59], [1.706, 9.241, 23.426], [8.705, 1.183, 23.38], [3.462, 0.861, 19.301], [10.462, 0.829, 19.269], [10.455, 10.387, 23.004], [3.458, 3.662, 21.619], [10.458, 3.662, 21.617], [8.704, 9.242, 23.423], [5.211, 3.992, 23.43], [10.392, 9.969, 17.647], [1.687, 10.239, 19.447], [5.28, 7.52, 19.747], [7.002, 4.559, 17.825], [5.204, 1.183, 23.376], [10.458, 8.912, 21.614], [3.457, 8.913, 21.614], [3.334, 4.734, 17.793], [8.707, 7.8, 21.898], [5.236, 8.763, 18.058], [5.216, 10.236, 19.512], [5.206, 7.801, 21.899], [3.459, 5.136, 23.006], [1.7, 2.252, 19.816], [1.708, 6.432, 23.374], [4.986, 8.713, 15.941], [6.981, 6.065, 19.292], [10.43, 7.472, 17.694], [5.21, 3.725, 15.962], [1.763, 8.755, 17.971], [3.506, 7.515, 17.932], [8.708, 3.993, 23.43], [7.037, 9.907, 17.732], [10.455, 6.384, 21.418], [8.562, 3.011, 16.003], [8.708, 2.55, 21.905], [5.186, 2.28, 19.752], [1.707, 3.99, 23.433], [3.45, 1.134, 21.419], [5.193, 5.02, 19.502], [3.458, 6.385, 21.419], [10.453, 1.134, 21.42], [3.465, 6.136, 19.339], [5.207, 9.241, 23.427], [6.955, 1.135, 21.419], [8.864, 3.583, 17.949], [6.482, 1.968, 17.585], [1.704, 1.182, 23.378], [6.959, 6.384, 21.416], [6.96, 3.663, 21.616], [3.456, 10.388, 23.004], [7.062, 9.561, 14.75], [10.581, 4.744, 17.666], [3.098, 1.365, 12.34], [5.067, 1.012, 12.547], [2.239, 8.321, 15.837], [6.528, 5.959, 15.413], [3.287, 0.652, 15.489], [0.323, 6.595, 15.337], [5.859, 1.254, 14.338], [3.032, 4.316, 15.158], [10.334, 1.462, 15.369], [1.678, 4.998, 19.681], [3.469, 10.012, 17.735], [6.669, 2.472, 15.657]]}, "run_times": ["melt and quench of 2 cells with the learned potential PET-MAD, 64 runs (158 atoms): 2,250 to 5,019 s each on 4 vCPUs (AMD EPYC, Intel Xeon).", "r²SCAN relaxation, 125 runs (158 atoms): 89 to 966 s each on 16 vCPUs (AMD EPYC, Intel Xeon).", "HSE06 single point, 4 runs (158 atoms): 521 to 695 s each on 16 vCPUs (AMD EPYC, Intel Xeon)."]}